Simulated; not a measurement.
{"formula": "Mg3HgSe4", "space_group": "Pmn2_1", "property": "surface energy and band edges", "of": {"face": "(1 1 0)", "termination": "MgSe, with MgSe at 0.46 Å and MgSe at 1.41 Å beneath it as cut"}, "method": {"name": "r²SCAN+rVV10 on a slab, with HSE06 for the band edges that are marked so", "program": "dft", "known_error": "In our tests on ten faces, ionisation energies were on average 0.4 eV off in HSE06 and 0.8 in r²SCAN, and up to 1.1 and 1.7 too low (MgO), and seven faces' affinities 0.3 and 0.4 eV off on average, and up to 0.9 and 1.2; the surface energy is untested."}, "notes": ["The cut breaks 7.8 Mg–Se (2.56 Å) bonds per nm², for the two new faces together.", "The slab is bare and stoichiometric. A learned potential (PET-OMat) chose its cut and starting positions, from which r²SCAN+rVV10 relaxed it, with its middle held. A reconstruction may have been missed.", "The values leave out spin–orbit coupling.", "The remaining notes are on the crystal's structure and ground state.", "The gap in r²SCAN+rVV10 is typically 20 to 30% too narrow, by our tests."], "structure": {"cell": {"a": 8.466, "b": 7.33, "c": 6.896}, "sites": [["Mg", "2a", 0, 0.1674, 0], ["Mg", "4b", 0.2496, 0.3337, 0.4996], ["Hg", "2a", 0, 0.833, 0.5028], ["Se", "2a", 0, 0.1767, 0.372], ["Se", "2a", 0, 0.8342, 0.8905], ["Se", "4b", 0.2425, 0.3378, 0.8718]], "relaxed_in": "r²SCAN+rVV10", "starting_structure": "a calculated one from the Alexandria database", "slab": {"atoms": 48, "thickness_A": 16.6, "surface_cell": {"a": 6.9, "b": 11.2, "gamma": 90.0}}}, "values": {"surface_energy_J_per_m2": 0.58, "ionisation_energy_eV": 6.19, "electron_affinity_eV": 4.09, "ionisation_energy_hse06_eV": 6.48, "electron_affinity_hse06_eV": 3.91, "gap_at_face_eV": 2.1, "tensile_surface_stress_averaged_over_directions_N_per_m": 0.3, "outer_atoms_move_out_from_slab_middle_A": {"Mg": -0.52, "Se": 0.16}}, "ground_state": {"method": "r²SCAN+rVV10", "program": "dft", "energy_above_hull_meV_per_atom": 30, "magnetic_order": "none"}, "notes_on_the_results": {"notes": ["Another cut of this face gives 0.49 J/m²."]}, "run_times": {"this_property": ["The learned potential PET-OMat, first guess at the structure, which DFT may not use (16 atoms): 7 s on 4 vCPUs (AMD EPYC).", "The learned potential PET-OMat, screening and relaxations of candidate slabs, 3 runs (at most 128 atoms): from 41 s (1 face) to 6.3 min (13 faces) on 16 vCPUs (Intel Xeon), summing to 8.1 min.", "r²SCAN+rVV10 relaxation in a fixed cell, 8 runs (cell with vacuum): from 25 s (32 atoms, 6 k-points, 4 steps) to 59 s (48 atoms, 6 k-points, 7 steps) on 16 vCPUs (AMD EPYC), summing to 5.5 min.", "r²SCAN+rVV10 single point, 10 runs (cell with vacuum): from 7 s (32 atoms, 4 k-points) to 34 s (48 atoms, 9 k-points) on 16 vCPUs (AMD EPYC), summing to 3.8 min.", "r²SCAN+rVV10 single point, 6 runs: from 19 s (16 atoms, 36 k-points) to 64 s (32 atoms, 4 k-points, cell with vacuum) on 4 vCPUs (AMD EPYC), summing to 4.0 min.", "r²SCAN+rVV10 single point with band energies, 4 runs (48 atoms, cell with vacuum): from 57 s (6 k-points, bands at 14 k-points) to 74 s (9 k-points, bands at 20 k-points) on 16 vCPUs (AMD EPYC), summing to 4.3 min.", "r²SCAN+rVV10 single point with band energies, 2 runs (16 atoms, bands at 1 k-point): 19 s (3×3×3 k-mesh) and 25 s (36 k-points) on 4 vCPUs (AMD EPYC).", "HSE06 single point with band energies (16 atoms, 36 k-points, bands at 1 k-point): 59 s on 16 vCPUs (AMD EPYC).", "HSE06 single point, 4 runs (32 atoms, 4 k-points, cell with vacuum): 48 to 75 s each on 16 vCPUs (AMD EPYC), summing to 4.3 min.", "Together these used 7.5 vCPU-hours.", "These runs were for 4 cuts of its faces together."]}}